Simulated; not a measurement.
{"formula": "CsK2InP2", "space_group": "Ibam", "property": "spin–orbit splittings at the band edges", "method": {"name": "r²SCAN with spin–orbit coupling", "program": "dft", "known_error": "In our tests on 11 semiconductors with no atom heavier than tellurium, r²SCAN's split-off energies were typically 5% under the measured ones (in Carrier and Wei, arXiv:cond-mat/0403409), while its gaps are usually too narrow, and its spin splittings have had only one test against measurement (Sakano et al., arXiv:1205.3005)."}, "notes": ["The bands, and so the gap, were made self-consistent with spin–orbit coupling, with no atom moved.", "The crystal has an inversion, which with time reversal keeps every level twofold, so no band's spins are split."], "caution": "The crystal's structure or ground state is in some doubt; see the notes after the results.", "values": {"r²SCAN_gap_without_the_coupling_eV": 1.06, "r²SCAN_gap_with_the_coupling_eV": 1.07, "valence_top_at": "Γ", "conduction_bottom_at": "Γ", "valence_spin_splitting_meV": 0, "valence_spin_splitting_coefficient_α_eV_Å": 0, "conduction_spin_splitting_meV": 0, "conduction_spin_splitting_coefficient_α_eV_Å": 0}, "structure": {"cell": {"a": 8.453, "b": 13.748, "c": 6.973}, "sites": [["Cs", "4a", 0, 0, 0.25], ["K", "8j", 0.1828, 0.3156, 0], ["In", "4b", 0.5, 0, 0.25], ["P", "8j", 0.1719, 0.5981, 0]], "relaxed_in": "r²SCAN+rVV10", "starting_structure": "a calculated one from the Open Quantum Materials Database"}, "ground_state": {"method": "r²SCAN+rVV10", "program": "dft", "energy_above_hull_meV_per_atom": 54, "magnetic_order": "none"}, "notes_on_the_results": {"notes": ["Without the coupling, neither edge is a threefold level that lies clear of the other bands, so no split-off energy is given.", "The remaining notes are on the crystal's structure and ground state.", "At its size, the gap in r²SCAN+rVV10 is typically 20 to 40% too narrow, by our tests, and can be under half the real one."]}, "run_times": {"this_property": ["r²SCAN single point, 2 runs (12 atoms): 5 s (32 k-points) and 9 s (120 k-points) on 4 vCPUs (AMD EPYC).", "r²SCAN single point with band energies (12 atoms, 32 k-points, bands at 58 k-points): 11 s on 16 vCPUs (Intel Xeon).", "r²SCAN single point with band energies (12 atoms, 32 k-points, bands at 4 k-points): 4 s on 4 vCPUs (AMD EPYC).", "r²SCAN+SOC single point with band energies (12 atoms, 32 k-points, with a search for the band edges over many further k-points): 9 s on 16 vCPUs (AMD EPYC).", "Together these used 6.5 vCPU-minutes."]}}